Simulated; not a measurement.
{"formula": "VSbO4", "space_group": "I4_1md", "property": "lattice thermal conductivity", "of": {"temperature_K": 300}, "method": {"name": "the phonons' Boltzmann equation with three-phonon, four-phonon and isotope scattering but none by spins, and wave-like tunnelling between branches, on forces from r²SCAN", "program": "The DFT code, phono3py 4.13 and FourPhonon 1.3, with our own scripts for the force constants", "known_error": "In our test of r²SCAN near 300 K on 44 crystals that are bonded in three dimensions, it lay typically 13% above single crystals' measured values and 50% above polycrystals', and one in ten was off by a factor of 2. None of those was a metal or a magnet, or held hydrogen."}, "notes": ["The crystal is taken as perfectly ordered, and any mixing of its elements on one kind of site, as in a solid solution, would usually lower the conductivity, and greatly if their masses differ widely.", "The conductivity is a mean over directions, for the perfect lattice as it is at 0 K, whether or not that survives to this temperature.", "The force constants were fitted to the forces in 118 randomly displaced supercells, without the long-range forces of Born charges, for which the crystal's gap in r²SCAN is too narrow.", "The forces are those of the ferromagnetic state that was calculated, at 0 K. Heat that the spins carry is left out, and so is their scattering of phonons. That scattering would lower the lattice's part, above all where the spins are disordered. In our test at 300 K, MnF₂, MnO and MnTe, and NiO and Fe₂O₃ with a U, came out at 0.7 to 1.4 times their measured conductivities, but Cr₂O₃ at 3.4 times.", "The strongest bonds set the cubic forces' share, which says little of a loosely held atom.", "The carriers' medians are weighted by the heat that each mode carries, and that of the free path needn't be the product of the other two. These medians follow whichever modes still carry the heat, so more scattering can raise them.", "Branches are counted from the lowest at each wavevector.", "The phonons' mesh has 686 wavevectors, and a listed mode's share of the heat is that of all its equivalent wavevectors together. The modes nearest Γ also stand for the longer waves that the mesh misses, so their shares, and those of the lowest frequencies, depend on the mesh.", "Tunnelling between branches is in the conductivity, and is left out of the shares of the heat and of the medians.", "The grains' walls are taken to scatter every phonon. The values by axis within one grain have the bulk crystal's tunnelling.", "An element's sites are numbered in the order in which the structure lists them.", "The heat capacity and the diffusivity too are the vibrations' alone.", "Wavevectors q are in the reciprocal axes of the conventional cell.", "The values leave out spin–orbit coupling.", "The remaining notes are on the crystal's structure and ground state.", "r²SCAN can choose the wrong magnetic order, or give one to a crystal that really has none."], "caution": "The crystal's structure or ground state is in some doubt; see the notes after the results.", "values": {"conductivity_W_per_m_K": 31, "conductivity_by_axis_W_per_m_K": {"a": 29, "b": 29, "c": 35}, "isotopically_pure_conductivity_W_per_m_K": 31, "conductivity_in_100_nm_grains_W_per_m_K": 15, "conductivity_by_axis_within_one_100_nm_grain_W_per_m_K": {"a": 14, "b": 14, "c": 16}, "frequency_below_which_heat_is_carried_in_100_nm_grains_cm-1": {"50%": 127, "90%": 289}, "percent_of_heat_by_the_lowest_three_branches_in_100_nm_grains": 65, "lattice_thermal_diffusivity_mm2_per_s": 11, "isochoric_heat_capacity_MJ_per_m3_K": 2.74, "heat_carriers": {"median_free_path_nm": 99, "median_speed_km_per_s": 4.1, "median_lifetime_ps": 22, "percent_of_heat_capacity_that_carries_half_the_heat": 1.1}, "frequency_below_which_heat_is_carried_cm-1": {"50%": 89, "90%": 210}, "percent_of_heat_by_frequency_cm-1": {"0 to 50": 17, "50 to 100": 40, "100 to 150": 22, "150 to 200": 9, "200 to 250": 4, "250 to 300": 2, "over 300": 5}, "percent_of_heat_by_branch": {"1": 35, "2": 25, "3": 22, "4": 2, "5": 3, "6": 2, "7 to 36": 11}, "modes_that_carry_the_most_heat": [{"branch": 2, "at": "q = (1/7, 0, 0)", "equivalent_wavevectors": 4, "frequency_cm-1": 31, "speed_km_per_s": 4.2, "lifetime_ps": 210, "percent_of_heat": 4.1}, {"branch": 3, "at": "q = (0, 0, 1/7)", "equivalent_wavevectors": 2, "frequency_cm-1": 66, "speed_km_per_s": 8.4, "lifetime_ps": 100, "percent_of_heat": 4.1}, {"branch": 1, "at": "q = (1/7, 0, 0)", "equivalent_wavevectors": 4, "frequency_cm-1": 20, "speed_km_per_s": 2.7, "lifetime_ps": 490, "percent_of_heat": 4.0}, {"branch": 1, "at": "q = (1/7, 0, 1/7)", "equivalent_wavevectors": 8, "frequency_cm-1": 38, "speed_km_per_s": 3.9, "lifetime_ps": 120, "percent_of_heat": 3.6}, {"branch": 3, "at": "q = (1/7, 0, 1/7)", "equivalent_wavevectors": 8, "frequency_cm-1": 86, "speed_km_per_s": 7.8, "lifetime_ps": 30, "percent_of_heat": 3.5}, {"branch": 3, "at": "q = (1/7, 1/7, 1/7)", "equivalent_wavevectors": 8, "frequency_cm-1": 96, "speed_km_per_s": 7.3, "lifetime_ps": 27, "percent_of_heat": 2.4}, {"branch": 3, "at": "q = (1/7, 0, 0)", "equivalent_wavevectors": 4, "frequency_cm-1": 64, "speed_km_per_s": 8.5, "lifetime_ps": 29, "percent_of_heat": 2.2}, {"branch": 2, "at": "q = (1/7, 0, 1/7)", "equivalent_wavevectors": 8, "frequency_cm-1": 53, "speed_km_per_s": 4.8, "lifetime_ps": 49, "percent_of_heat": 2.2}], "heat_capacity_weighted_anharmonic_linewidth_percent_of_frequency": 0.72, "cubic_forces_at_classical_thermal_displacements_percent_of_harmonic": 13, "four_phonon_percent_of_heat_carrying_phonons_scattering": 2, "tunnelling_percent_of_conductivity": 2}, "structure": {"cell": {"a": 6.517, "c": 6.215}, "sites": [["V", "4a", 0, 0, 0], ["Sb", "4a", 0, 0, 0.4862], ["O", "8b", 0, 0.1923, 0.7371], ["O", "8b", 0, 0.1983, 0.2463]], "relaxed_in": "r²SCAN", "starting_structure": "a calculated one from the Materials Project"}, "ground_state": {"method": "r²SCAN", "program": "dft", "energy_above_hull_meV_per_atom": 0, "magnetic_order": "ferromagnetic"}, "notes_on_the_results": {"notes": ["The conductivity would be 2% higher without four-phonon scattering, and 2% higher in the relaxation-time approximation.", "Our own correction for the longest sound waves, which phono3py's mesh samples poorly, gives 14% of the conductivity.", "Tunnelling isn't calculated again for the mean values without four-phonon scattering, with one isotope of each element and in grains, but is held at 0.48 W/(m K).", "By the fitted force constants, the lowest optical mode at Γ is 145 cm⁻¹, moving the atoms mostly perpendicular to c, with 100% of its kinetic energy on O (57% on O1 and 43% on O2); and the lowest mode of the waves that double the cell, at the zone-boundary point q = (0, 0, 1), is 99 cm⁻¹, moving the atoms mostly perpendicular to c, with 68% of its kinetic energy on Sb, 20% on V and 13% on O.", "A separate calculation of its harmonic spectrum, by frozen waves, found no imaginary mode at its own wavevectors.", "The remaining notes are on the crystal's structure and ground state.", "The gap depends on the magnetic order: on the k-points of the final runs in r²SCAN, an order with opposed spins at +2.3 meV per V has a gap about 0.3 eV wider than the given order's.", "Without a U, the gap in r²SCAN of a compound with moments on an open d shell can be several times too narrow."]}, "run_times": {"this_property": ["Drawing of randomly displaced supercells: 2 s on 4 vCPUs (AMD EPYC).", "r²SCAN single point, 122 runs (spin-polarised): from 33 s (36 atoms, 45 k-points) to 4.3 min (60 atoms, 96 k-points) on 16 vCPUs (AMD EPYC), summing to 2.6 h.", "phono3py and FourPhonon, phonon Boltzmann transport with three-phonon scattering and randomly sampled four-phonon processes, after a fit of force constants to given forces (12 atoms, 686 three-phonon q-points): 2.8 min on 16 vCPUs (Intel Xeon).", "Together these used 42 vCPU-hours."]}}